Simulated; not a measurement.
{"formula": "Y6Al3S14", "space_group": "P3", "property": "electric field gradients and quadrupole couplings", "method": {"name": "r²SCAN", "program": "dft", "known_error": "In our tests on 74 crystals, none a known magnet or with a U, 83 quadrupole couplings lay typically 10% from the measured ones, but small ones can be far off, and in four salts with nearly degenerate d orbitals Fe's Mössbauer splittings were mostly 1.6 to 3 times too large."}, "notes": ["The gradients are for atoms at rest. Vzz is the tensor's principal value of largest size. A coupling is the size of eQVzz/h, for the isotope's tabulated quadrupole moment Q (Stone, IAEA, INDC(NDS)-0833, 2021). A site's number counts its element's sites in the structure's order.", "The gradients are those of the magnetic state, whose order, uneven filling of the orbitals or slight distortion can give a site a gradient or an asymmetry that the structure's symmetry forbids. Where it makes a site's atoms differ, the largest is given. An NQR line leaves out the hyperfine field of that order, which would split it."], "caution": "The crystal's structure or ground state is in some doubt; see the notes after the results.", "values": {"sites": {"Y1": {"Vzz_1e21_V_per_m2": -5.36, "asymmetry": 0.51}, "Y2": {"Vzz_1e21_V_per_m2": -5.87, "asymmetry": 0.18}, "Al1": {"Vzz_1e21_V_per_m2": -0.37, "asymmetry": 0.0, "Vzz_axis": "along c (towards a neighbouring S)", "isotope": "27Al", "quadrupole_coupling_size_MHz": 1.32, "highest_NQR_line_MHz": 0.395}, "Al2": {"Vzz_1e21_V_per_m2": -0.23, "asymmetry": 0.0, "Vzz_axis": "along c (towards a neighbouring S)", "isotope": "27Al", "quadrupole_coupling_size_MHz": 0.815, "highest_NQR_line_MHz": 0.244}, "Al3": {"Vzz_1e21_V_per_m2": 0.21, "asymmetry": 0.0, "Vzz_axis": "along c", "isotope": "27Al", "quadrupole_coupling_size_MHz": 0.733, "highest_NQR_line_MHz": 0.22}, "S1": {"Vzz_1e21_V_per_m2": 4.71, "asymmetry": 0.0, "isotope": "33S", "quadrupole_coupling_size_MHz": 7.9, "highest_NQR_line_MHz": 3.95}, "S2": {"Vzz_1e21_V_per_m2": 3.6, "asymmetry": 0.0, "isotope": "33S", "quadrupole_coupling_size_MHz": 6.04, "highest_NQR_line_MHz": 3.02}, "S3": {"Vzz_1e21_V_per_m2": 2.51, "asymmetry": 0.41, "isotope": "33S", "quadrupole_coupling_size_MHz": 4.21, "highest_NQR_line_MHz": 2.16}, "S4": {"Vzz_1e21_V_per_m2": -1.81, "asymmetry": 0.55, "isotope": "33S", "quadrupole_coupling_size_MHz": 3.03, "highest_NQR_line_MHz": 1.59}, "S5": {"Vzz_1e21_V_per_m2": 3.68, "asymmetry": 0.7, "isotope": "33S", "quadrupole_coupling_size_MHz": 6.17, "highest_NQR_line_MHz": 3.33}, "S6": {"Vzz_1e21_V_per_m2": 3.9, "asymmetry": 0.26, "isotope": "33S", "quadrupole_coupling_size_MHz": 6.54, "highest_NQR_line_MHz": 3.31}}}, "structure": {"cell": {"a": 9.564, "c": 6.154}, "sites": [["Y", "3d", 0.0374, 0.4864, 0], ["Y", "3d", 0.2877, 0.1796, 0.493], ["Al", "1a", 0, 0, 0.0656], ["Al", "1b", "1/3", "2/3", 0.5714], ["Al", "1c", "2/3", "1/3", 0.6791], ["S", "1a", 0, 0, 0.7044], ["S", "1b", "1/3", "2/3", 0.209], ["S", "3d", 0.0962, 0.2432, 0.2205], ["S", "3d", 0.1909, 0.7665, 0.727], ["S", "3d", 0.4289, 0.2301, 0.8913], ["S", "3d", 0.5306, 0.0972, 0.4255]], "relaxed_in": "r²SCAN", "starting_structure": "a calculated one from the Alexandria database"}, "ground_state": {"method": "r²SCAN", "program": "dft", "energy_above_hull_meV_per_atom": 46, "magnetic_order": "ferromagnetic", "kind_of_order_is_decided_in_this_method": false}, "notes_on_the_results": {"notes": ["By Löwdin's projections, Al1's p orbital along the axis of Vzz holds 0.57 electrons, and the two across it 0.54 each on average; Al2's p orbital along the axis of Vzz holds 0.57 electrons, and the two across it 0.54 each on average; Al3's p orbital along the axis of Vzz holds 0.58 electrons, and the two across it 0.59 each on average. These counts move charge from anions to cations, so they compare only between sites with like neighbours, and to about 0.03 electron. In our tests an imbalance of under 0.2 electron followed the gradient poorly.", "At Y1, Y2, S1, S2, S3, S4, S5 and S6, a coarser mesh of k-points may change the gradient by up to a quarter, or by 0.04 × 10²¹ V/m² where it is small.", "The remaining notes are on the crystal's structure and ground state.", "The magnetic order is undecided, since the lowest states are too close to rank with confidence. DFT often gives a metal weak moments that the real one lacks, so this one's may not be real.", "The ground state's Fermi level lies about 0.2 eV below a gap of about 2.7 eV, with 1 hole between them for every 23 atoms. A functional without exact exchange, or a high symmetry, can spread out a carrier that the real crystal traps."]}, "run_times": {"this_property": ["r²SCAN single point with electric field gradients, 2 runs (23 atoms, spin-polarised): 92 s (243 k-points) and 5.2 min (384 k-points) on 16 vCPUs (Intel Xeon).", "r²SCAN single point (23 atoms, 216 k-points, spin-polarised): 86 s on 16 vCPUs (AMD EPYC).", "Together these used 2.2 vCPU-hours."]}}